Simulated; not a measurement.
{"formula": "Cu2In2Se3S", "space_group": "C2", "property": "infrared spectrum", "method": {"name": "r²SCAN, from the harmonic vibrations at Γ and the Born charges", "program": "dft", "known_error": "In our tests of r²SCAN on 200 measured infrared and Raman lines of 41 crystals, half of the frequencies were within 1.6% and nine in ten within 7%, soft ones worst, but no intensity was compared with a measurement."}, "notes": ["By symmetry, the optical modes are 10A + 11B, seen in both Raman and infrared spectra.", "The lines are at their harmonic, transverse frequencies. Stability away from Γ wasn't calculated. Intensities are areas, averaged over directions and for a mole of the formula as it's written. A relative one has the largest as 100. Brackets give the direction of the field that is absorbed. Only the main shares of the kinetic energy are given. A line with no motion named may still stretch bonds.", "The remaining notes are on the crystal's structure and ground state.", "r²SCAN puts Cu's and Ag's filled d levels too high, so such a compound's gap is typically 0.6 to 1.1 eV too narrow, and can close."], "caution": "Some of these results are doubtful; see the notes after them.", "structure": {"cell": {"a": 12.878, "b": 5.727, "c": 5.736, "beta": 116.42}, "sites": [["Cu", "4c", 0.118, 0, 0.8516], ["In", "4c", 0.1237, 0.4808, 0.3776], ["Se", "2a", 0, 0.7674, 0], ["Se", "4c", 0.2502, 0.2362, 0.2175], ["S", "2b", 0, 0.215, 0.5]], "relaxed_in": "r²SCAN", "starting_structure": "a calculated one, made by putting other elements into a structure from the Materials Project or the Crystallography Open Database and relaxing it with the learned potential PET-OMat"}, "values": {"infrared_active_lines": 21, "strongest_line_cm-1": null}, "ground_state": {"method": "r²SCAN", "program": "dft", "energy_above_hull_meV_per_atom": 2, "magnetic_order": "none"}, "notes_on_the_results": {"notes": ["In r²SCAN the least direct gap is only 0.15 eV, which is too small for us to rely on the response to a field. So the spectrum's numbers are only as calculated, and none but the number of lines counts as a value.", "The second strongest line, at 200 cm⁻¹, is 87% as strong as the strongest, so a small error could make them change places.", "The Born charges, as means over directions and each element's atoms, are 1.05 for Cu, 2.88 for In, −1.90 for Se and −2.17 for S.", "The highest longitudinal wave lies at 307 cm⁻¹."]}, "run_times": {"this_property": ["r²SCAN DFPT Γ-point phonons, permittivity and Born charges with their ground state (8 atoms, 200 k-points, 10×10×10 k-mesh for the density and further k-points of its own for the field's response): 4.2 min on 16 vCPUs (AMD EPYC)."]}}